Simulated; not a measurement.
{"formula": "Ga4BiAs3", "space_group": "Amm2", "property": "surface energy and work function", "of": {"face": "(0 1 1)", "terminations": ["half a plane of Ga, with Ga at 0.11 Å and 2 As at 0.83 Å beneath it as cut", "half a plane of Ga, with BiAs at 2.53 Å beneath it as cut"]}, "method": {"name": "r²SCAN+rVV10 on a slab", "program": "dft", "known_error": "In our r²SCAN tests, work functions were 0.2 eV too low on average and up to 0.7 (37 faces of 16 crystals), and five elements' mean surface energies within 21% of measurement; compounds' are untested."}, "notes": ["The surface stress is rough: in our test on one face of a metal, it went from 0.8 to 1.9 N/m with the mesh and the thickness.", "The cut leaves half of one plane on each side, and a face that ends in a whole plane can have very different values.", "The cut breaks 6.8 Ga–As (2.51 to 2.53 Å) and 3.4 Ga–Bi (2.65 Å) bonds per nm², for the two new faces together.", "The slab's two sides differ, so its energy and stress are their means, and any pair of numbers is in the order of the terminations.", "The slab is bare and stoichiometric. A learned potential (PET-OMat) chose its cut and starting positions, from which r²SCAN+rVV10 relaxed it, with its middle held. A reconstruction may have been missed, and no other thickness was tried.", "The values leave out spin–orbit coupling."], "caution": "Some of these results are doubtful; see the notes after them.", "values": {"mean_surface_energy_J_per_m2": 0.81, "work_function_eV": [4.13, 4.75], "mean_tensile_surface_stress_averaged_over_directions_N_per_m": 1.2, "outer_atoms_move_out_from_slab_middle_A": [{"Ga": -0.76}, {"Ga": -0.89}]}, "structure": {"cell": {"a": 4.104, "b": 8.231, "c": 11.665}, "sites": [["Ga", "2a", 0, 0, 0], ["Ga", "2a", 0, 0, 0.4841], ["Ga", "4e", 0.5, 0.2371, 0.2298], ["Bi", "2b", 0.5, 0, 0.8603], ["As", "2b", 0.5, 0, 0.3599], ["As", "4d", 0, 0.2495, 0.6109]], "relaxed_in": "r²SCAN+rVV10", "starting_structure": "a calculated one from the Alexandria database", "slab": {"atoms": 32, "thickness_A": 13.5, "surface_cell": {"a": 7.14, "b": 8.21, "gamma": 90.0}}}, "ground_state": {"method": "r²SCAN+rVV10", "program": "dft", "energy_above_hull_meV_per_atom": 61, "magnetic_order": "none"}, "notes_on_the_results": {"notes": ["Relaxing forms new Ga–Ga bonds of 2.71 Å.", "It moves Ga atoms by up to 2.1 Å, so the values are of a face that has rearranged, and may no longer end as it was cut.", "Another cut of this face gives 0.91 J/m², as the mean of its two sides.", "The remaining notes are on the crystal's structure and ground state.", "The ground state's bands, in r²SCAN+rVV10, touch or overlap only slightly, and that functional can close a real gap."]}, "run_times": {"this_property": ["The learned potential PET-OMat, first guess at the structure, which DFT may not use (8 atoms): 9 s on 4 vCPUs (Intel Xeon).", "The learned potential PET-OMat, screening and relaxations of candidate slabs, 3 runs (at most 112 atoms): from 41 s (1 face) to 3.1 min (13 faces) on 16 vCPUs, summing to 4.6 min.", "r²SCAN+rVV10 relaxation in a fixed cell, 5 runs (cell with vacuum): from 46 s (24 atoms, 36 k-points, 4 steps) to 92 s (32 atoms, 30 k-points, 6 steps) on 16 vCPUs (AMD EPYC), summing to 5.4 min.", "r²SCAN+rVV10 single point, 8 runs: from 22 s (8 atoms, 1,024 k-points) to 70 s (32 atoms, 56 k-points, cell with vacuum) on 16 vCPUs (AMD EPYC), summing to 6.7 min.", "r²SCAN+rVV10 single point with band energies, 2 runs (24 atoms, cell with vacuum): 65 s (64 k-points, bands at 13 k-points) and 78 s (70 k-points, bands at 21 k-points) on 16 vCPUs (AMD EPYC).", "Together these used 5.1 vCPU-hours.", "These runs were for 5 cuts of its faces together."]}}